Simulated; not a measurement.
{"formula": "Al2Si2O5(OH)4", "space_group": "Cc", "property": "band gap", "method": {"name": "HSE06, without phonons or spin–orbit coupling, but for the values that name the coupling", "program": "dft"}, "notes": ["Coordinates of k are in the reciprocal axes of the conventional cell."], "values": {"band_gap_eV": 7.07, "gap_type": "indirect", "valence_top_at": "zone-boundary point k = (0.5, 0.5, −0.5)", "conduction_bottom_at": "Γ", "least_direct_gap_eV": 7.16, "least_direct_gap_at": "Γ", "band_gap_with_spin_orbit_eV": 7.07}, "structure": {"cell": {"a": 5.14, "b": 8.928, "c": 14.252, "beta": 96.56}, "sites": [["Al", "4a", 0, 0.0846, 0], ["Al", "4a", 0.0053, 0.2503, 0.499], ["H", "4a", 0.1226, 0.2459, 0.8694], ["H", "4a", 0.1421, 0.0803, 0.3716], ["H", "4a", 0.1085, 0.4427, 0.3748], ["H", "4a", 0.4311, 0.1784, 0.574], ["Si", "4a", 0.4069, 0.1009, 0.1923], ["Si", "4a", 0.4194, 0.4296, 0.1932], ["O", "4a", 0.099, 0.0817, 0.4356], ["O", "4a", 0.1523, 0.4939, 0.2282], ["O", "4a", 0.1602, 0.0327, 0.2406], ["O", "4a", 0.173, 0.3913, 0.4317], ["O", "4a", 0.1742, 0.2262, 0.9353], ["O", "4a", 0.3374, 0.2719, 0.5755], ["O", "4a", 0.3422, 0.1108, 0.0799], ["O", "4a", 0.4114, 0.4209, 0.0805], ["O", "4a", 0.4651, 0.2642, 0.2402]], "relaxed_in": "r²SCAN+rVV10", "starting_structure": "a measured one from the Crystallography Open Database"}, "ground_state": {"method": "r²SCAN+rVV10", "program": "dft", "energy_above_hull_meV_per_atom": 10, "band_gap_eV": 5.75, "magnetic_order": "none"}, "notes_on_the_results": {"notes": ["Spin–orbit coupling doesn't change the gap in r²SCAN on this structure, and so is taken not to change HSE06's."], "on_the_method": {"known_error": "In our tests on 19 crystals other than halides to which it gave over 6 eV, HSE06 missed the measured gap, mostly an edge of absorption, by 0.65 eV on average, and was usually too narrow."}}, "run_times": {"this_property": ["HSE06 single point with band energies (34 atoms, 30 k-points, bands at 4 k-points): 61 s on 16 vCPUs (AMD EPYC).", "r²SCAN single point (34 atoms, 30 k-points): 20 s on 4 vCPUs (AMD EPYC).", "r²SCAN single point (34 atoms, 120 k-points): 14 s on 16 vCPUs (AMD EPYC).", "r²SCAN single point with band energies, 2 runs (34 atoms, 30 k-points): 18 s (bands at 35 k-points) and 21 s (bands at 79 k-points) on 16 vCPUs (AMD EPYC).", "r²SCAN+SOC single point with band energies (34 atoms, 30 k-points, with a search for the band edges over many further k-points): 77 s on 16 vCPUs (AMD EPYC).", "Together these used 52 vCPU-minutes.", "Of these, the runs added for a study of the band edges with spin–orbit coupling (methods run: r²SCAN, r²SCAN+SOC) used 36 vCPU-minutes.", "A calculation may also rest on runs that weren't added for it."]}}